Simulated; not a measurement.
{"formula": "Ag3RhF6", "space_group": "Fmmm", "property": "orbital make-up of the electronic states", "method": {"name": "r²SCAN, with Löwdin's projections of the states", "program": "our DFT code", "known_error": "In our tests on 61 crystals, our DFT code and VASP agreed within 0.05 eV on a centre and 1 point on a share nine times in ten, but another choice of orbitals often changes a share by 10 to 60% of itself, and typically moves a centre by 0.1 eV, or by 0.3 for an early metal's d and 0.7 for a metal's p."}, "notes": ["Our DFT code projects the states on free atoms' orbitals, made orthogonal by Löwdin's method, and our own script averages over energy, so counts and shares are approximate.", "A shell's centre is the mean energy of the middle 80% of its filled states, over all its element's atoms, and its marks are the means around their 10% and 90% points. Its count includes its share of the bonds, so a formally empty shell has one too.", "What a shell has below the lowest energy that is counted, as in the 2s bands of N, O and F, is left out, so its count can be short.", "Energies are from the valence-band top, and states are counted down to −12 eV. A shell may have gaps between its marks, so its centre is a mean and needn't be a level. Weight in a distant band can pull a mark far out, and the centre too.", "The shares of the highest filled and the lowest empty state are means over any states that are degenerate with them. Those within 0.3 eV can differ, since a flatter band nearby can outweigh that state.", "The remaining notes are on the crystal's structure and ground state.", "r²SCAN puts Cu's and Ag's filled d levels too high, so such a compound's gap is typically 1 to 2 eV too narrow, and can close."], "caution": "Some of these results are doubtful; see the notes after them.", "values": {"filled_shells": {"Ag 4d": {"electrons_per_atom": 9.9, "centre_eV": -2.01, "lower_mark_eV": -3.5, "upper_mark_eV": -1.2}, "Rh 4d": {"electrons_per_atom": 7.1, "centre_eV": -1.98, "lower_mark_eV": -6.5, "upper_mark_eV": -0.2}, "F 2p": {"electrons_per_atom": 5.6, "centre_eV": -4.88, "lower_mark_eV": -6.4, "upper_mark_eV": -2.4}}, "shares_within_0.3_eV_of_the_valence_band_top_percent": {"Rh 4d": 61, "F 2p": 24, "Ag 4d": 13, "the rest": 2}, "shares_within_0.3_eV_of_the_conduction_band_bottom_percent": {"Ag 4d": 8, "F 2p": 5, "Rh 4d": 1, "the rest": 87}, "shares_of_the_highest_filled_state_percent": {"Rh 4d": 58, "F 2p": 28, "Ag 4d": 12, "the rest": 1}, "shares_of_the_lowest_empty_state_percent": {"Ag 4d": 9, "F 2p": 2, "the rest": 88}}, "structure": {"cell": {"a": 7.036, "b": 8.325, "c": 10.3}, "sites": [["Ag", "4a", 0, 0, 0], ["Ag", "8f", 0.25, 0.25, 0.25], ["Rh", "4b", 0, 0, 0.5], ["F", "8h", 0, 0.2638, 0], ["F", "16n", 0.2004, 0, 0.3657]], "relaxed_in": "r²SCAN", "starting_structure": "a calculated one from the Alexandria database"}, "ground_state": {"method": "r²SCAN", "program": "our DFT code", "energy_above_hull_meV_per_atom": 60, "magnetic_order": "none"}, "notes_on_the_results": {"notes": ["The rest of the states lies in shells that aren't named, such as most elements' outer s, or in no orbital, as between the atoms. At the conduction-band bottom it is so large that the named shells are a poor description. Most metals' empty p shells aren't projected on, so their neighbours' counts and shares take in part of that weight.", "The remaining notes are on the crystal's structure and ground state.", "The crystal lies 60 meV per atom above another structure of this formula, one built by analogy with a form of Rb₃RhF₆, in space group P2_1/c."]}, "run_times": {"this_property": ["Our DFT code, r²SCAN single point with density of states (10 atoms, 6×6×6 k-mesh, 12×12×12 k-mesh for the density of states): 17 s on 16 vCPUs (AMD EPYC)."]}}